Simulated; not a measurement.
{"series": "RuOF4* → RuF4* + O* on Ru(0001)", "what_changes": "the layer that covers the face", "about": "These values are gathered from the members' own records, and the series may have further members that aren't given here. A pair of members is compared in the methods that have both. The methods disagree on it if two put it in opposite orders, each by more than any stated margin, and it's otherwise too close to tell if one is within that margin. Signs are counted likewise. A percentage is null where the mean size is within the margin. Agreement between methods doesn't show that they're right.", "quantities": [{"quantity": "the top above the free molecule, in eV", "methods_and_checks": ["Plane-wave PAW DFT. rev-vdW-DF2 made the structures and vibrations, from starts that learned potentials proposed, and r²SCAN+rVV10, optB88-vdW and RPBE are single points on those structures. optB88-vdW is close kin to rev-vdW-DF2, so their agreement shows little. RPBE has no dispersion, so it binds large fragments too weakly, to the slab and to each other. A star marks what is adsorbed. Energies are electronic, with no zero-point energy unless they say so. PET-MAD ran with D3 dispersion. A covered cell keeps its whole layer, and no barrier to getting through that is counted. Against 15 barriers of small molecules on Ru, Rh, Ir and NiAl, derived from measurements (three are those of functionals that match molecular beams, one of them RPBE), the mean absolute error was 0.41 eV (46% of the mean size) in rev-vdW-DF2, 0.50 (55%) in r²SCAN+rVV10, 0.35 (39%) in optB88-vdW and 0.16 (18%) in RPBE. On average rev-vdW-DF2 put the 7 from the gas 0.56 eV (77%) too low, the 5 splittings on the surface 0.29 eV (31%) too low and the 3 recombinations 0.28 eV (22%) too high. In rev-vdW-DF2, 29 differences between them of over 0.2 eV (0.87 on average) were 58% off, and 86% had the right sign. So rev-vdW-DF2 missed our pass mark (0.2 eV and 25%, with differences under 50% off and 85% right in sign). RPBE met it. Trends between faces are barely tested. No measured case had a halogen, a precursor or a large ligand, or was on Mo or a silicide. That check is of clean faces. Among spectators only two values were checked, water's binding among O on Ru and CO's barrier to burning among O on Rh (with 0.44 of a layer, against the measured 0.5), and the mean absolute error was 0.18 eV (20% of the mean size) in rev-vdW-DF2, 0.33 (37%) in r²SCAN+rVV10, 0.18 (21%) in optB88-vdW and 0.27 (30%) in RPBE. These are too few for a pass."], "members": [{"member": "none", "rev-vdW-DF2": -4.55, "r²SCAN+rVV10": -5.38, "optB88-vdW": -4.64, "RPBE": -2.94}, {"member": "C2H5*, 5 in the cell, or 4.9 a nm²", "note": "Its own record lists doubts. ", "rev-vdW-DF2": -4.48, "r²SCAN+rVV10": -5.36, "optB88-vdW": -4.73, "RPBE": -2.16}, {"member": "CH3*, 6 in the cell, or 5.9 a nm²", "note": "Its own record lists doubts.", "rev-vdW-DF2": -4.16, "r²SCAN+rVV10": -4.9, "optB88-vdW": -4.49, "RPBE": -2.15}, {"member": "CO*, 8 in the cell, or 7.9 a nm²", "rev-vdW-DF2": -3.73, "r²SCAN+rVV10": -4.51, "optB88-vdW": -3.73}, {"member": "NH*, 8 in the cell, or 7.9 a nm²", "note": "Its own record lists doubts. ", "rev-vdW-DF2": -3.66, "r²SCAN+rVV10": -4.56, "optB88-vdW": -3.76, "RPBE": -1.73}, {"member": "O*, 10 in the cell, or 9.8 a nm²", "note": "Its own record lists doubts.", "rev-vdW-DF2": -1.46, "r²SCAN+rVV10": -2.29, "optB88-vdW": -1.49, "RPBE": 0.58}, {"member": "F*, 12 in the cell, or 11.8 a nm²", "r²SCAN+rVV10": 0.1, "optB88-vdW": 0.92, "RPBE": 3.61}, {"member": "H*, 12 in the cell, or 11.8 a nm²", "rev-vdW-DF2": -2.69, "r²SCAN+rVV10": -3.33, "optB88-vdW": -2.78, "RPBE": -1.05}, {"member": "Si*, 12 in the cell, or 11.8 a nm²", "note": "In DFT a rough band between a minimum of the reactants and one of the products showed no saddle above both, so the top is the highest minimum on it. Its own record lists doubts. ", "rev-vdW-DF2": -6.94, "r²SCAN+rVV10": -8.27, "optB88-vdW": -7.01, "RPBE": -5.79}, {"member": "Al*, 14 in the cell, or 13.8 a nm²", "note": "On the lowest proposed path DFT found no saddle, and its start relaxed straight to the products. Its own record lists doubts.", "rev-vdW-DF2": -7.87, "r²SCAN+rVV10": -8.89, "optB88-vdW": -8.16, "RPBE": -6.42}, {"member": "Zn*, 16 in the cell, or 15.7 a nm²", "note": "Its own record lists doubts.", "rev-vdW-DF2": -2.36, "r²SCAN+rVV10": -3.41, "optB88-vdW": -2.62, "RPBE": -0.7}, {"member": "B*, 24 in the cell, or 23.6 a nm²", "note": "Its own record lists doubts. ", "rev-vdW-DF2": -4.49, "r²SCAN+rVV10": -5.27, "optB88-vdW": -4.67, "RPBE": -3.61}]}]}